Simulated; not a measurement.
{"formula": "CaGeN2", "space_group": "Pna2_1", "property": "spontaneous polarisation and its reversal", "method": {"name": "r²SCAN, by the Berry phase along a path from a relaxed non-polar structure, at 0 K", "program": "The DFT code, with our own scripts for that structure, the path, the branch and the barrier", "known_error": "No measurement tests this route's polarisation, but those of 22 ferroelectric phases were typically 28% from the measured ones in our tests."}, "notes": ["The polarisation by this route is the change from the reference, a non-polar structure halfway to the reversed crystal, on the one branch that the Berry phase follows over 7 points of a path from there to the crystal, which are interpolated and not relaxed. It is the charge that this route carries, and one that moves other atoms, or turns whole molecules, can give another size or the opposite sign.", "The reference was relaxed with its symmetry held, and is given with its own axes, origin and order of sites.", "The shifts of the crystal's sites run from the reference to the crystal, and are measured from the mean of the N atoms.", "The reference is the top of the path. Another route could be easier.", "The ideal field comes from the path's steepest slope of the energy against the polarisation, with the whole crystal turning over at once. Real crystals switch at far lower fields, by moving the walls between domains, if they don't break down first.", "Of five far references that were found, DFT was given only the two that a learned potential, PET-OMat, chose after relaxing each itself. No value here is the potential's.", "References were sought only in the crystal's primitive cell. An antipolar order that needs a larger cell wasn't tried, and could lie far lower, even below the crystal.", "Beside a near reference, a far one is taken for the top of the polar well only where a firm path with a low barrier leads to it.", "The remaining notes are on the crystal's structure and ground state.", "The gap in r²SCAN is typically 20 to 30% too narrow, by our tests."], "caution": "Some of these results are doubtful; see the notes after them.", "structure": {"cell": {"a": 5.362, "b": 7.707, "c": 5.248}, "sites": [["Ca", "4a", 0.0535, 0.1231, 0], ["Ge", "4a", 0.058, 0.6257, 0.0308], ["N", "4a", 0.0179, 0.5861, 0.3811], ["N", "4a", 0.1036, 0.1653, 0.4595]], "relaxed_in": "r²SCAN", "starting_structure": "a guess, made by putting other elements into a known structure and scaling its cell"}, "values": {"spontaneous_polarisation_μC_per_cm2": null, "switching_barrier_upper_bound_meV_per_atom": 185, "polar_well_depth_upper_bound_meV_per_atom": 185, "ideal_switching_field_upper_bound_MV_per_cm": 38.4, "polarisation_by_this_route_μC_per_cm2": 95.7, "its_components_along_the_axes_μC_per_cm2": {"c": 95.7}, "quanta_between_branches_μC_per_cm2": {"c": 38.8}, "shifts_along_the_polarisation_Å": {"Ca": 0.42, "Ge": 0.58, "N1": -0.21, "N2": 0.21}, "reference_band_gap_eV": 2.17, "reference_energy_above_the_crystal_meV_per_atom": 185, "reference_structure": {"space_group": "Pnma", "cell": {"a": 5.194, "b": 4.768, "c": 8.182}, "sites": [["Ca", "4c", 0.0036, 0.25, 0.1285], ["Ge", "4c", 0.0518, 0.25, 0.627], ["N", "4c", 0.4054, 0.25, 0.6652], ["N", "4c", 0.4794, 0.25, 0.0918]]}}, "ground_state": {"method": "r²SCAN", "program": "dft", "energy_above_hull_meV_per_atom": 16, "magnetic_order": "none"}, "notes_on_the_results": {"notes": ["The polarisation is given as this route's and not as the crystal's, since the route breaks covalent bonds of Ge and N, and so doesn't show that a field could reverse the crystal.", "The path has a gap at every point that was calculated.", "Another reference, in space group I4_1/amd, lies 383 meV per atom above the crystal. Its unrelaxed path's barrier is 383 meV per atom. It gives the same polarisation.", "The search went on to far references, which take a large shear, or a shift of over 1.2 Å for some atom or 0.56 Å as a root mean square. Their paths' values are printed only for comparison, since a real crystal may well not switch by so long a route.", "A far one, in space group C222_1, lies 176 meV per atom above the crystal. Its unrelaxed path's barrier is 448 meV per atom, and it carries 40.0 μC/cm².", "A far one, in space group P2/c, lies 420 meV per atom above the crystal. Its unrelaxed path's barrier is 737 meV per atom, and it carries 20.6 μC/cm².", "The remaining notes are on the crystal's structure and ground state.", "The crystal lies 16 meV per atom above another structure of this formula, one from our own calculations in space group Pca2_1.", "Another structure of this formula, one from the Materials Project in space group I-42d, lies 9 meV per atom below the crystal."]}, "run_times": {"this_property": ["r²SCAN relaxation, 7 runs (16 atoms): from 12 s (48 k-points, 2 steps) to 36 s (48 k-points, 11 steps) on 4 vCPUs (AMD EPYC), summing to 2.4 min.", "r²SCAN relaxation (16 atoms, 100 k-points, 2 steps): 8 s on 16 vCPUs (AMD EPYC).", "r²SCAN single point, 4 runs: from 5 s (8 atoms, 432 k-points) to 26 s (16 atoms, 180 k-points) on 4 vCPUs (AMD EPYC), summing to 71 s.", "r²SCAN single point (16 atoms, 180 k-points): 9 s on 16 vCPUs (AMD EPYC).", "r²SCAN single point with band energies, 3 runs (16 atoms): from 11 s (48 k-points, bands at 80 k-points) to 21 s (96 k-points, bands at 198 k-points) on 16 vCPUs (AMD EPYC), summing to 44 s.", "r²SCAN single point with band energies, 5 runs: from 7 s (8 atoms, 5×5×5 k-mesh, bands at 3 k-points) to 17 s (16 atoms, 96 k-points, bands at 5 k-points) on 4 vCPUs (AMD EPYC), summing to 57 s.", "r²SCAN single point with Berry-phase polarisation, 25 runs (16 atoms): from 13 s (245 k-points) to 39 s (294 k-points) on 4 vCPUs (AMD EPYC), summing to 12 min.", "r²SCAN single point with Berry-phase polarisation, 19 runs (16 atoms, 294 k-points): 14 to 21 s each on 16 vCPUs (AMD EPYC), summing to 5.6 min.", "The learned potential PET-OMat, screening of polarisation-switching paths (16 atoms, 5 paths): 13 s on 4 vCPUs (Intel Xeon).", "Together these used 2.9 vCPU-hours."]}}